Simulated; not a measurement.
{"formula": "Sr2Pd2In", "space_group": "Fdd2", "property": "relaxed structure and formation energy", "method": {"name": "r²SCAN", "program": "dft", "known_error": "On alloys and other crystals with few anions or none in our tests, it missed measured formation enthalpies by 0.05 eV per atom and volumes by 1.5% on average. Its competing phases and elements may have used any of our builds. Put on one zero, their energies agreed within 0.13 meV per atom in nine of ten, but about one magnetic run in fifty ended in another state."}, "notes": ["A learned potential took the relaxation's first steps, and DFT finished it. No distortion of lower symmetry was looked for, except any that an order of spins or orbitals brings, so the crystal may be unstable against one.", "The hull is built from a list of measured and predicted phases of these elements, in the same method. Most of those were relaxed by a learned potential and then loosely by DFT, which in a few left the potential's cell as it was.", "In our tests the cohesive energies of 22 transition metals missed by 0.4 eV per atom on average, and a compound carries its elements' errors in proportion.", "The states at the Fermi level are averaged over about 0.1 eV.", "The formation energy is relative to fcc Sr (ferromagnetic in r²SCAN, unlike the real metal; the moments lower that metal by about 8 meV per Sr atom), fcc Pd (ferromagnetic in r²SCAN, unlike the real metal; the moments lower that metal by about 10 meV per Pd atom) and tetragonal In."], "values": {"formation_energy_eV_per_atom": -0.69, "energy_above_hull_meV_per_atom": 20, "cohesive_energy_eV_per_atom": 3.53, "band_gap_eV": 0.0, "states_at_fermi_level_per_eV_per_atom": 0.57, "unenhanced_sommerfeld_coefficient_mJ_per_K2_per_mol_of_atoms": 1.34, "density_g_per_cm3": 6.41, "volume_Å3_per_atom": 26.05, "magnetic_order": "none", "dimensions_of_bonding": 3, "is_polar": true, "nearest_neighbours_Å": {"Pd–In": 2.7, "Sr–Pd": 3.22}, "neighbours": {"Sr": "6 Pd at 3.22 to 3.41 Å, 4 In at 3.57 to 3.73 Å and 5 Sr (2 at 3.82, 1 at 3.91 and 2 at 3.92 Å)", "Pd": "2 In at 2.70 and 2.72 Å (142° apart), 2 Pd at 3.03 Å and 6 Sr at 3.22 to 3.41 Å", "In": "4 Pd (2 at 2.70 and 2 at 2.72 Å) and 8 Sr at 3.57 to 3.73 Å [icosahedron]"}, "lowest_mixture_of_other_formulas": [{"formula": "SrPdIn", "space_group": "Pnma", "share_of_atoms": 0.6, "formation_energy_eV_per_atom": -0.72, "structure_is_from": "the Materials Project"}, {"formula": "SrPd", "space_group": "Cmcm", "share_of_atoms": 0.4, "formation_energy_eV_per_atom": -0.606, "structure_is_from": "the Materials Project"}], "energy_above_that_mixture_meV_per_atom": -16}, "measured": ["Measured on Sr2InPd2 (C2/c): volume 25.54 Å³/atom (diffraction)."], "structure": {"cell": {"a": 10.52, "b": 16.475, "c": 6.012}, "sites": [["Sr", "16b", 0.0812, 0.2004, 0], ["Pd", "16b", 0.0798, 0.1277, 0.5026], ["In", "8a", 0, 0, 0.2533]], "relaxed_in": "r²SCAN", "before_relaxation": {"source": "a guess, made by putting other elements into another crystal's structure, and relaxing or resizing it with learned potentials", "space_group": "Fdd2", "cell": {"a": 10.523, "b": 16.456, "c": 6.008}, "sites": [["Sr", "16b", 0.0803, 0.2006, 0], ["Pd", "16b", 0.0807, 0.1268, 0.5044], ["In", "8a", 0, 0, 0.2527]]}}, "notes_on_the_results": {"notes": ["The crystal lies 20 meV per atom above another structure of this formula, a measured one (COD 7222639) in space group C2/c. That structure has a formation energy of −0.710 eV per atom and 25.7 Å³ per atom, and is listed with 10 atoms in its primitive cell. On its own mesh of k-points, that structure's gap is zero in r²SCAN.", "The relaxed crystal is itself among the listed phases, one built by analogy with a form of Sr₂Pd₂Al.", "No lower state came from starting with parallel spins."]}, "run_times": {"relaxation_and_ground_state": ["The learned potential PET-MAD, first guess at the structure, which DFT may not use (10 atoms): 9 s on 4 vCPUs (Intel Xeon).", "r²SCAN single point, 5 runs (10 atoms): from 26 s (144 k-points, light settings) to 77 s (324 k-points) on 4 vCPUs (Intel Xeon), summing to 4.2 min.", "r²SCAN relaxation (10 atoms, 160 k-points, 4 steps): 12 s on 16 vCPUs (Intel Xeon).", "r²SCAN single point with band energies (10 atoms, 192 k-points, bands at 147 k-points): 29 s on 16 vCPUs (Intel Xeon).", "Together these used 28 vCPU-minutes."]}}